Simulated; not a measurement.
{"material": "amorphous Ta₁O₂.₁₄N₀.₂₄ on InAlAs₂", "family": "amorphous insulators on silicon, germanium and other cubic channels", "design": {"channel": "InAlAs2", "host": "Ta", "guest": "Ta", "share": 0.5, "nitrogen": 0.1}, "what": "one periodic stack of amorphous Ta₁O₂.₁₄N₀.₂₄ and InAlAs₂(001), with two interfaces", "formula": "Al24In24Ta41As40N11O98", "method": "A stack is periodic, with two abrupt interfaces on InAlAs₂(001), and has no native oxide, interlayer, hydrogen or fixed charge. Both of the channel's faces end in Al and In. The insulator has just enough extra anions to take the electrons of the faces' cut bonds. The channel is an unstrained, ordered cell of eight atoms, and not a random alloy. The insulator was melted and quenched between the faces by the learned potential PET-MAD, with every mass set to 25 u, under restraints that keep the channel whole, its back bonds free of anions, the anions apart and the film unpolarised. Then r²SCAN relaxed it for up to about eight steps at one k-point, with the channel's inner planes held, and lined up the two sides by the potentials at their atoms. The insulator's edges are medians over 6 cells of the glass alone, which PET-MAD quenched and r²SCAN relaxed. They are from PBE0 with 1/ε∞ of exact exchange, in one snapshot of PET-MAD's zero-point and 300 K vibrations. The channel's edges are HSE06's at r²SCAN's lattice, with the valence edge raised as spin–orbit coupling raises r²SCAN's. The code is our DFT code, but for the channel's lattice and spin–orbit shift and the glass's ε∞, which are VASP's.", "check_against_measurements": {"summary": "This method failed its check, against internal photoemission from one group on 12 channels and photoemission from seven groups on silicon. Between channels, a change in the insulator's conduction edge over the channel's valence edge was 0.68 eV off (root mean square), where 0.5 was allowed and predicting no change gives 0.70. A change of insulator was 0.69 eV off for electrons, against 0.64, and 0.87 for holes, against 0.92. Without silica, both were about twice as far off as predicting no change. Against internal photoemission, the conduction edges of insulators other than silica lay 0.5 eV too low on silicon, on average, and 0.5 eV too high on germanium. Barriers for holes were 0.7 eV too high on average, and Al₂O₃'s and HfO₂'s on silicon 0.9 to 2.3 eV too high. Nine of the alloy channels weren't compared, SiGe among them. The channel's gap, which the barrier for electrons subtracts, is unchecked, as are the density, the permittivity and the bonds.", "properties": {}}, "caveats": ["The potential feels no long-range field, and it sets where the ions near the interface end up, and so the interface's dipole. Melting eight pairs again in r²SCAN moved their mean barriers by up to 0.7 eV, and the standard errors leave that out.", "A stack has a gap if r²SCAN gives it over 0.3 eV at its one k-point. The others are averaged in, and the mean is unsound if they are the majority.", "By our own rule, a cell is partly crystallised if its cations' strongest Bragg peak is over half a perfect crystal's. Glassy ones have 0.15 to 0.4 of it, and some lie between.", "The hybrid's gaps of these glasses can miss those of real films by about 2 eV either way. Silica's is 9.9 eV against a measured 8.9 (Afanas'ev and Stesmans, 2000)."], "this_stack": {"electron_barrier_ev": 0.782, "hole_barrier_ev": 2.637, "r2scan_gap_at_one_k_point_ev": 1.531}, "mean_of_all_stacks": {"electron_barrier_ev": 0.76, "hole_barrier_ev": 2.661, "percent_with_a_gap": 100.0}, "partly_crystallised": false, "strongest_bragg_peak_of_the_cations": 0.21, "mean_atom_of_the_channel_faces": {"bonds_to_insulator_anions": 2.125, "bonds_to_insulator_cations": 0.062, "bonds_along_the_face": 0.0, "share_with_under_four_bonds": 0.0}, "largest_force_left_ev_angstrom": 0.045, "quench_ps": 13.8, "structure_from_learned_potential": {"lattice_angstrom": [[11.771, 0.0, 0.0], [0.0, 11.771, 0.0], [0.0, 0.0, 33.089]], "sites_fractional": [["Al", 0.9961, 0.0078, 0.4502], ["In", 0.2105, 0.2022, 0.4449], ["Al", 0.9879, 0.4829, 0.447], ["In", 0.2659, 0.7754, 0.4487], ["Al", 0.4734, 0.9822, 0.4328], ["In", 0.7832, 0.2634, 0.4484], ["Al", 0.4988, 0.4935, 0.4461], ["In", 0.718, 0.6997, 0.4381], ["As", 0.1103, 0.3646, 0.403], ["As", 0.371, 0.1248, 0.396], ["As", 0.104, 0.8693, 0.4042], ["As", 0.376, 0.6208, 0.4033], ["As", 0.6153, 0.3619, 0.4042], ["As", 0.8863, 0.1233, 0.3998], ["As", 0.6131, 0.8619, 0.397], ["As", 0.8874, 0.6135, 0.3982], ["Al", 0.9976, 0.2474, 0.3557], ["In", 0.2367, 0.9888, 0.3555], ["Al", 0.9984, 0.7476, 0.3565], ["In", 0.2437, 0.4953, 0.358], ["Al", 0.4988, 0.2485, 0.3561], ["In", 0.7493, 0.9985, 0.3564], ["Al", 0.4917, 0.7406, 0.3554], ["In", 0.743, 0.4906, 0.356], ["As", 0.1142, 0.125, 0.3113], ["As", 0.3858, 0.375, 0.3113], ["As", 0.1142, 0.625, 0.3113], ["As", 0.3858, 0.875, 0.3113], ["As", 0.6142, 0.125, 0.3113], ["As", 0.8858, 0.375, 0.3113], ["As", 0.6142, 0.625, 0.3113], ["As", 0.8858, 0.875, 0.3113], ["Al", 0.0, 0.0, 0.2668], ["In", 0.25, 0.25, 0.2668], ["Al", 0.0, 0.5, 0.2668], ["In", 0.25, 0.75, 0.2668], ["Al", 0.5, 0.0, 0.2668], ["In", 0.75, 0.25, 0.2668], ["Al", 0.5, 0.5, 0.2668], ["In", 0.75, 0.75, 0.2668], ["As", 0.1142, 0.375, 0.2223], ["As", 0.3858, 0.125, 0.2223], ["As", 0.1142, 0.875, 0.2223], ["As", 0.3858, 0.625, 0.2223], ["As", 0.6142, 0.375, 0.2223], ["As", 0.8858, 0.125, 0.2223], ["As", 0.6142, 0.875, 0.2223], ["As", 0.8858, 0.625, 0.2223], ["Al", 0.0, 0.25, 0.1779], ["In", 0.25, 0.0, 0.1779], ["Al", 0.0, 0.75, 0.1779], ["In", 0.25, 0.5, 0.1779], ["Al", 0.5, 0.25, 0.1779], ["In", 0.75, 0.0, 0.1779], ["Al", 0.5, 0.75, 0.1779], ["In", 0.75, 0.5, 0.1779], ["As", 0.1142, 0.125, 0.1334], ["As", 0.3858, 0.375, 0.1334], ["As", 0.1142, 0.625, 0.1334], ["As", 0.3858, 0.875, 0.1334], ["As", 0.6142, 0.125, 0.1334], ["As", 0.8858, 0.375, 0.1334], ["As", 0.6142, 0.625, 0.1334], ["As", 0.8858, 0.875, 0.1334], ["Al", 0.0005, 0.0036, 0.09], ["In", 0.252, 0.2512, 0.0882], ["Al", 0.996, 0.5058, 0.0882], ["In", 0.2503, 0.7451, 0.0891], ["Al", 0.5079, 0.9981, 0.0917], ["In", 0.7497, 0.2505, 0.0843], ["Al", 0.5021, 0.5013, 0.0872], ["In", 0.7522, 0.7456, 0.0882], ["As", 0.1159, 0.3852, 0.0456], ["As", 0.4132, 0.1359, 0.0501], ["As", 0.1225, 0.8833, 0.0482], ["As", 0.381, 0.6222, 0.0427], ["As", 0.6149, 0.3857, 0.0382], ["As", 0.8966, 0.1215, 0.0416], ["As", 0.6196, 0.8799, 0.0466], ["As", 0.889, 0.6308, 0.0403], ["Al", 0.0518, 0.2255, 0.0041], ["In", 0.2822, 0.0001, 0.0129], ["Al", 0.0066, 0.7755, 0.001], ["In", 0.2649, 0.4795, 0.9959], ["Al", 0.4772, 0.273, 0.9944], ["In", 0.7743, 0.9722, 0.9988], ["Al", 0.4861, 0.768, 0.0045], ["In", 0.7718, 0.4905, 0.9926], ["O", 0.2303, 0.0316, 0.676], ["O", 0.7487, 0.5894, 0.9377], ["O", 0.5068, 0.829, 0.7562], ["O", 0.5295, 0.8239, 0.6119], ["Ta", 0.8971, 0.4024, 0.6207], ["Ta", 0.4385, 0.9505, 0.9261], ["Ta", 0.5205, 0.9275, 0.5128], ["O", 0.0482, 0.8269, 0.7674], ["O", 0.382, 0.851, 0.6656], ["O", 0.0823, 0.2842, 0.9542], ["O", 0.363, 0.0865, 0.954], ["Ta", 0.259, 0.4507, 0.8794], ["O", 0.4816, 0.1721, 0.7617], ["Ta", 0.1201, 0.6622, 0.9229], ["O", 0.3655, 0.3807, 0.714], ["O", 0.0291, 0.7395, 0.5728], ["O", 0.3432, 0.3229, 0.9819], ["N", 0.7255, 0.6249, 0.7172], ["O", 0.8963, 0.9617, 0.4862], ["O", 0.4272, 0.9651, 0.8043], ["O", 0.6563, 0.4394, 0.8372], ["O", 0.1076, 0.6847, 0.9793], ["Ta", 0.829, 0.7497, 0.697], ["O", 0.1277, 0.2162, 0.6554], ["O", 0.7831, 0.1433, 0.7169], ["O", 0.4032, 0.9288, 0.5509], ["O", 0.7962, 0.0071, 0.8861], ["Ta", 0.6212, 0.627, 0.5255], ["N", 0.7193, 0.8586, 0.9469], ["O", 0.829, 0.8906, 0.7267], ["O", 0.8883, 0.5594, 0.6239], ["O", 0.5772, 0.6055, 0.4656], ["O", 0.6047, 0.2254, 0.6454], ["O", 0.5638, 0.2488, 0.9523], ["N", 0.8764, 0.4029, 0.4746], ["Ta", 0.7423, 0.2499, 0.6777], ["O", 0.1034, 0.0886, 0.4676], ["O", 0.4396, 0.4131, 0.4855], ["N", 0.2719, 0.7755, 0.7509], ["O", 0.7588, 0.1099, 0.9579], ["O", 0.0851, 0.3984, 0.8818], ["Ta", 0.2377, 0.1913, 0.9412], ["Ta", 0.0628, 0.497, 0.826], ["Ta", 0.4858, 0.3276, 0.7468], ["O", 0.9273, 0.8744, 0.9715], ["O", 0.827, 0.3901, 0.5709], ["Ta", 0.3928, 0.3143, 0.5264], ["O", 0.196, 0.5624, 0.5583], ["Ta", 0.2636, 0.8913, 0.7036], ["Ta", 0.5227, 0.0101, 0.7611], ["O", 0.5907, 0.7855, 0.5105], ["Ta", 0.9098, 0.0816, 0.854], ["O", 0.5924, 0.6195, 0.7839], ["O", 0.1871, 0.1623, 0.586], ["O", 0.5967, 0.6313, 0.8758], ["Ta", 0.9677, 0.3503, 0.9187], ["Ta", 0.6598, 0.1625, 0.9201], ["Ta", 0.33, 0.5139, 0.6838], ["O", 0.8431, 0.4293, 0.8829], ["Ta", 0.8205, 0.4816, 0.5203], ["Ta", 0.8483, 0.9497, 0.6135], ["O", 0.2856, 0.3098, 0.9034], ["N", 0.8342, 0.8611, 0.5669], ["O", 0.1723, 0.8095, 0.9113], ["O", 0.869, 0.3642, 0.9636], ["O", 0.0655, 0.565, 0.4808], ["Ta", 0.1937, 0.3063, 0.6152], ["O", 0.9379, 0.5977, 0.8437], ["O", 0.7817, 0.7463, 0.8836], ["Ta", 0.7926, 0.3454, 0.8338], ["Ta", 0.6388, 0.7272, 0.9251], ["N", 0.8553, 0.7877, 0.642], ["O", 0.0691, 0.0612, 0.8321], ["O", 0.4094, 0.5509, 0.6342], ["O", 0.7084, 0.248, 0.8755], ["O", 0.1392, 0.8125, 0.6889], ["Ta", 0.1041, 0.9682, 0.7838], ["O", 0.4095, 0.6918, 0.8237], ["O", 0.9931, 0.0577, 0.7503], ["O", 0.8604, 0.0801, 0.575], ["O", 0.4097, 0.4899, 0.8664], ["N", 0.6215, 0.356, 0.7162], ["O", 0.1546, 0.5963, 0.8681], ["O", 0.2877, 0.2307, 0.5012], ["O", 0.993, 0.9467, 0.8889], ["Ta", 0.3645, 0.861, 0.6021], ["Ta", 0.1599, 0.949, 0.8783], ["O", 0.0898, 0.5842, 0.7775], ["O", 0.2111, 0.5943, 0.7052], ["O", 0.9327, 0.5802, 0.5447], ["O", 0.8384, 0.2391, 0.6337], ["Ta", 0.4806, 0.1798, 0.6142], ["O", 0.2282, 0.9972, 0.7508], ["O", 0.6582, 0.4655, 0.5243], ["O", 0.6355, 0.8024, 0.691], ["O", 0.4613, 0.0267, 0.6234], ["O", 0.9969, 0.9984, 0.6333], ["O", 0.4564, 0.6061, 0.711], ["O", 0.2351, 0.5367, 0.9347], ["O", 0.5653, 0.6813, 0.9726], ["N", 0.1756, 0.0934, 0.9049], ["Ta", 0.5695, 0.6919, 0.7344], ["O", 0.4901, 0.2126, 0.5582], ["O", 0.2143, 0.429, 0.8242], ["O", 0.9337, 0.2107, 0.8898], ["N", 0.8295, 0.3965, 0.6835], ["O", 0.7819, 0.4025, 0.7771], ["Ta", 0.838, 0.0255, 0.7575], ["O", 0.479, 0.4199, 0.7896], ["Ta", 0.8008, 0.028, 0.5262], ["O", 0.0474, 0.3751, 0.6047], ["O", 0.5471, 0.0413, 0.4735], ["O", 0.3304, 0.9464, 0.8881], ["Ta", 0.3461, 0.8192, 0.8009], ["O", 0.1872, 0.7531, 0.5043], ["O", 0.9657, 0.7297, 0.9132], ["O", 0.4046, 0.8756, 0.9793], ["O", 0.4032, 0.8851, 0.4658], ["O", 0.9546, 0.3842, 0.8179], ["Ta", 0.8678, 0.5983, 0.895], ["O", 0.469, 0.5898, 0.5477], ["O", 0.9871, 0.5334, 0.9278], ["Ta", 0.1421, 0.0636, 0.6302], ["O", 0.6469, 0.9897, 0.5409], ["O", 0.3139, 0.7185, 0.5913], ["Ta", 0.5676, 0.9124, 0.6569], ["N", 0.2055, 0.8838, 0.8253], ["O", 0.7713, 0.161, 0.4998], ["Ta", 0.5337, 0.5498, 0.8346], ["O", 0.7725, 0.6319, 0.4952], ["O", 0.3566, 0.2463, 0.6353], ["O", 0.2308, 0.4359, 0.6489], ["Ta", 0.8743, 0.7065, 0.5876], ["O", 0.8346, 0.1855, 0.8157], ["O", 0.5103, 0.8151, 0.9086], ["O", 0.5141, 0.003, 0.7038], ["O", 0.2263, 0.94, 0.6057], ["Ta", 0.8565, 0.8678, 0.9149], ["O", 0.168, 0.1348, 0.9943], ["O", 0.9641, 0.6824, 0.7127], ["Ta", 0.7451, 0.4609, 0.7269], ["N", 0.3211, 0.3885, 0.5706], ["O", 0.7207, 0.6516, 0.5701], ["O", 0.6711, 0.0179, 0.7751], ["O", 0.8756, 0.9706, 0.8093], ["Ta", 0.3486, 0.5536, 0.5811], ["Ta", 0.1171, 0.699, 0.7383], ["O", 0.7033, 0.9847, 0.6402], ["O", 0.5562, 0.0466, 0.9069], ["Ta", 0.094, 0.6485, 0.5292]]}, "structure_after_r2scan": {"lattice_angstrom": [[11.771, 0.0, 0.0], [0.0, 11.771, 0.0], [0.0, 0.0, 33.089]], "sites_fractional": [["Al", 0.9906, 0.0128, 0.4504], ["In", 0.2094, 0.202, 0.4458], ["Al", 0.9825, 0.4864, 0.4478], ["In", 0.259, 0.7766, 0.448], ["Al", 0.4694, 0.9835, 0.4311], ["In", 0.7759, 0.2699, 0.4481], ["Al", 0.4923, 0.4975, 0.4442], ["In", 0.7125, 0.7003, 0.4393], ["As", 0.1081, 0.366, 0.4046], ["As", 0.3674, 0.1279, 0.3957], ["As", 0.0984, 0.8711, 0.4043], ["As", 0.3713, 0.6251, 0.4024], ["As", 0.6105, 0.3647, 0.4036], ["As", 0.882, 0.1284, 0.4003], ["As", 0.612, 0.8622, 0.3975], ["As", 0.8832, 0.6173, 0.3991], ["Al", 0.9979, 0.2483, 0.3561], ["In", 0.2354, 0.9883, 0.3556], ["Al", 0.9966, 0.747, 0.3562], ["In", 0.2419, 0.4936, 0.3579], ["Al", 0.4975, 0.248, 0.3556], ["In", 0.7491, 0.9987, 0.3566], ["Al", 0.4917, 0.7411, 0.3551], ["In", 0.7431, 0.4911, 0.3561], ["As", 0.1142, 0.125, 0.3113], ["As", 0.3858, 0.375, 0.3113], ["As", 0.1142, 0.625, 0.3113], ["As", 0.3858, 0.875, 0.3113], ["As", 0.6142, 0.125, 0.3113], ["As", 0.8858, 0.375, 0.3113], ["As", 0.6142, 0.625, 0.3113], ["As", 0.8858, 0.875, 0.3113], ["Al", 0.0, 0.0, 0.2668], ["In", 0.25, 0.25, 0.2668], ["Al", 0.0, 0.5, 0.2668], ["In", 0.25, 0.75, 0.2668], ["Al", 0.5, 0.0, 0.2668], ["In", 0.75, 0.25, 0.2668], ["Al", 0.5, 0.5, 0.2668], ["In", 0.75, 0.75, 0.2668], ["As", 0.1142, 0.375, 0.2223], ["As", 0.3858, 0.125, 0.2223], ["As", 0.1142, 0.875, 0.2223], ["As", 0.3858, 0.625, 0.2223], ["As", 0.6142, 0.375, 0.2223], ["As", 0.8858, 0.125, 0.2223], ["As", 0.6142, 0.875, 0.2223], ["As", 0.8858, 0.625, 0.2223], ["Al", 0.0, 0.25, 0.1779], ["In", 0.25, 0.0, 0.1779], ["Al", 0.0, 0.75, 0.1779], ["In", 0.25, 0.5, 0.1779], ["Al", 0.5, 0.25, 0.1779], ["In", 0.75, 0.0, 0.1779], ["Al", 0.5, 0.75, 0.1779], ["In", 0.75, 0.5, 0.1779], ["As", 0.1142, 0.125, 0.1334], ["As", 0.3858, 0.375, 0.1334], ["As", 0.1142, 0.625, 0.1334], ["As", 0.3858, 0.875, 0.1334], ["As", 0.6142, 0.125, 0.1334], ["As", 0.8858, 0.375, 0.1334], ["As", 0.6142, 0.625, 0.1334], ["As", 0.8858, 0.875, 0.1334], ["Al", 0.0006, 0.0035, 0.0897], ["In", 0.2528, 0.2506, 0.0885], ["Al", 0.9969, 0.5052, 0.088], ["In", 0.2508, 0.7448, 0.0895], ["Al", 0.5069, 0.999, 0.0911], ["In", 0.7504, 0.25, 0.0847], ["Al", 0.5028, 0.5009, 0.0871], ["In", 0.7525, 0.7452, 0.0884], ["As", 0.1166, 0.3838, 0.0452], ["As", 0.4141, 0.1381, 0.0488], ["As", 0.1233, 0.8824, 0.0478], ["As", 0.3811, 0.622, 0.0425], ["As", 0.6151, 0.3839, 0.0377], ["As", 0.8961, 0.1217, 0.0411], ["As", 0.6175, 0.8771, 0.0465], ["As", 0.8888, 0.6305, 0.0399], ["Al", 0.0514, 0.2258, 0.0036], ["In", 0.2808, 0.0015, 0.0126], ["Al", 0.0071, 0.774, 0.0013], ["In", 0.2645, 0.4802, 0.996], ["Al", 0.4774, 0.2749, 0.993], ["In", 0.769, 0.9746, 0.999], ["Al", 0.4854, 0.7667, 0.0039], ["In", 0.7691, 0.4921, 0.9921], ["O", 0.2219, 0.0389, 0.6774], ["O", 0.7476, 0.5903, 0.9368], ["O", 0.5069, 0.8343, 0.758], ["O", 0.525, 0.8355, 0.6111], ["Ta", 0.8953, 0.4148, 0.6225], ["Ta", 0.4384, 0.9506, 0.926], ["Ta", 0.5108, 0.928, 0.5109], ["O", 0.0504, 0.8312, 0.7675], ["O", 0.3779, 0.8591, 0.6636], ["O", 0.08, 0.2848, 0.9534], ["O", 0.3611, 0.0871, 0.953], ["Ta", 0.2602, 0.4536, 0.8795], ["O", 0.48, 0.1822, 0.7604], ["Ta", 0.1183, 0.6628, 0.9227], ["O", 0.3674, 0.3895, 0.7084], ["O", 0.0201, 0.7495, 0.5721], ["O", 0.3427, 0.3242, 0.9807], ["N", 0.7274, 0.6389, 0.7177], ["O", 0.8892, 0.9688, 0.4865], ["O", 0.4292, 0.971, 0.8057], ["O", 0.6538, 0.4349, 0.8351], ["O", 0.1078, 0.6833, 0.979], ["Ta", 0.8307, 0.7632, 0.6979], ["O", 0.1395, 0.2309, 0.6561], ["O", 0.7875, 0.1567, 0.7185], ["O", 0.3969, 0.9382, 0.5501], ["O", 0.7981, 0.0138, 0.8891], ["Ta", 0.6075, 0.6252, 0.5269], ["N", 0.717, 0.8596, 0.9468], ["O", 0.8282, 0.9032, 0.7276], ["O", 0.8833, 0.5726, 0.6251], ["O", 0.5716, 0.6046, 0.4666], ["O", 0.6045, 0.2378, 0.6481], ["O", 0.5615, 0.2529, 0.95], ["N", 0.87, 0.4079, 0.4755], ["Ta", 0.7431, 0.262, 0.6797], ["O", 0.1002, 0.09, 0.4682], ["O", 0.4311, 0.4151, 0.4823], ["N", 0.2735, 0.7809, 0.7502], ["O", 0.7533, 0.1156, 0.9592], ["O", 0.0851, 0.4025, 0.8813], ["Ta", 0.2375, 0.1931, 0.9409], ["Ta", 0.0646, 0.4994, 0.8255], ["Ta", 0.4811, 0.3374, 0.7453], ["O", 0.9287, 0.873, 0.9711], ["O", 0.8264, 0.3992, 0.5729], ["Ta", 0.3948, 0.3168, 0.5244], ["O", 0.1872, 0.5709, 0.5597], ["Ta", 0.2641, 0.8992, 0.7031], ["Ta", 0.5179, 0.0211, 0.7619], ["O", 0.5735, 0.7821, 0.5117], ["Ta", 0.9096, 0.0806, 0.8544], ["O", 0.5956, 0.6178, 0.7824], ["O", 0.1775, 0.1768, 0.585], ["O", 0.6028, 0.6312, 0.8736], ["Ta", 0.9676, 0.3534, 0.9181], ["Ta", 0.6594, 0.1643, 0.9193], ["Ta", 0.3374, 0.5278, 0.6815], ["O", 0.841, 0.4311, 0.8815], ["Ta", 0.8136, 0.4869, 0.521], ["Ta", 0.8431, 0.9599, 0.614], ["O", 0.2835, 0.3111, 0.9025], ["N", 0.8256, 0.8691, 0.5683], ["O", 0.1684, 0.8107, 0.9111], ["O", 0.8659, 0.3673, 0.9616], ["O", 0.0585, 0.5683, 0.4819], ["Ta", 0.1948, 0.3188, 0.6133], ["O", 0.9381, 0.5992, 0.843], ["O", 0.7831, 0.7504, 0.8836], ["Ta", 0.7956, 0.3446, 0.833], ["Ta", 0.637, 0.7292, 0.9239], ["N", 0.8528, 0.7996, 0.6425], ["O", 0.0692, 0.0578, 0.8322], ["O", 0.4245, 0.5679, 0.6344], ["O", 0.71, 0.2466, 0.8736], ["O", 0.1406, 0.8195, 0.6885], ["Ta", 0.1119, 0.9702, 0.7836], ["O", 0.4127, 0.6932, 0.822], ["O", 0.9946, 0.0616, 0.7532], ["O", 0.8449, 0.0889, 0.5759], ["O", 0.4118, 0.4918, 0.8664], ["N", 0.6218, 0.3691, 0.7181], ["O", 0.1552, 0.5988, 0.8677], ["O", 0.2972, 0.221, 0.5011], ["O", 0.9908, 0.947, 0.8878], ["Ta", 0.3602, 0.868, 0.6007], ["Ta", 0.1596, 0.9503, 0.8781], ["O", 0.0912, 0.5895, 0.7766], ["O", 0.2121, 0.6, 0.7032], ["O", 0.9242, 0.5892, 0.5455], ["O", 0.8402, 0.2513, 0.6362], ["Ta", 0.4839, 0.1931, 0.6149], ["O", 0.2371, 0.0046, 0.7516], ["O", 0.6527, 0.4646, 0.5256], ["O", 0.6298, 0.8111, 0.6908], ["O", 0.4611, 0.0401, 0.6237], ["O", 0.9946, 0.0131, 0.632], ["O", 0.4556, 0.6159, 0.7113], ["O", 0.2353, 0.5377, 0.9342], ["O", 0.5622, 0.6814, 0.9707], ["N", 0.1744, 0.0942, 0.9047], ["Ta", 0.5704, 0.7004, 0.7348], ["O", 0.4968, 0.2281, 0.5596], ["O", 0.2162, 0.4335, 0.8238], ["O", 0.9337, 0.2168, 0.8868], ["N", 0.8278, 0.411, 0.6849], ["O", 0.7891, 0.4117, 0.7775], ["Ta", 0.8384, 0.0384, 0.7599], ["O", 0.4699, 0.4287, 0.7881], ["Ta", 0.792, 0.0353, 0.5258], ["O", 0.0465, 0.3878, 0.6076], ["O", 0.5404, 0.0427, 0.4722], ["O", 0.3287, 0.9458, 0.8886], ["Ta", 0.3521, 0.8225, 0.8], ["O", 0.1805, 0.7583, 0.5037], ["O", 0.9645, 0.7294, 0.9133], ["O", 0.4055, 0.8754, 0.9784], ["O", 0.3975, 0.8864, 0.464], ["O", 0.9584, 0.3848, 0.8174], ["Ta", 0.8653, 0.6001, 0.8939], ["O", 0.4599, 0.5835, 0.5503], ["O", 0.9844, 0.5347, 0.927], ["Ta", 0.1398, 0.0764, 0.6303], ["O", 0.6409, 0.988, 0.538], ["O", 0.3109, 0.7253, 0.5905], ["Ta", 0.5611, 0.9214, 0.6569], ["N", 0.2102, 0.8867, 0.8249], ["O", 0.7611, 0.1681, 0.4999], ["Ta", 0.5356, 0.5484, 0.8334], ["O", 0.7635, 0.6336, 0.4962], ["O", 0.3568, 0.2614, 0.6332], ["O", 0.2434, 0.4698, 0.6367], ["Ta", 0.8663, 0.7137, 0.5874], ["O", 0.8368, 0.1851, 0.8128], ["O", 0.5103, 0.8162, 0.9063], ["O", 0.5, 0.0044, 0.705], ["O", 0.2259, 0.9551, 0.606], ["Ta", 0.8579, 0.8687, 0.9161], ["O", 0.1673, 0.1358, 0.9934], ["O", 0.9659, 0.6926, 0.712], ["Ta", 0.7449, 0.4745, 0.7288], ["N", 0.3132, 0.3909, 0.5666], ["O", 0.7123, 0.6554, 0.57], ["O", 0.6674, 0.028, 0.7737], ["O", 0.8667, 0.9729, 0.811], ["Ta", 0.3362, 0.5523, 0.585], ["Ta", 0.1189, 0.7035, 0.7375], ["O", 0.6979, 0.9941, 0.6412], ["O", 0.5562, 0.0476, 0.9071], ["Ta", 0.0871, 0.6558, 0.5296]]}, "definitions": "The barrier for holes is the channel's valence edge less the insulator's, and that for electrons is the insulator's conduction edge less the channel's. By our own rule, the glass's valence edge passes over one filled level for every 20 anions, which in oxides usually puts it 0.2 to 0.7 eV under the highest, and with nitrogen can put it further. Its conduction edge passes over up to as many empty levels that are spread over fewer than ten atoms.", "run_times": ["r²SCAN and HSE06 on the channel's crystal in our DFT code (8 atoms): 322 s on 16 vCPUs (Intel Xeon).", "melt, quench and vibrations of the glass with PET-MAD, 6 runs (98 atoms): 808 to 2,066 s each on 4 vCPUs (AMD EPYC, Intel Xeon).", "r²SCAN relaxation of the glass in our DFT code, 6 runs (98 atoms): 106 to 384 s each on 16 vCPUs (AMD EPYC).", "levels of the glass in our DFT code, once with HSE06 and twice with dielectric-dependent PBE0, 6 runs (98 atoms): 179 to 394 s each on 16 vCPUs (AMD EPYC).", "melt and quench of the insulator on the channel with PET-MAD, 10 runs (238 atoms): 476 to 2,633 s each on 16 vCPUs (AMD EPYC, Intel Xeon).", "r²SCAN relaxation of the stack in our DFT code, 10 runs (238 atoms): 309 to 693 s each on 16 vCPUs (AMD EPYC, Intel Xeon)."]}